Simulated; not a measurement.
{"formula": "Hf2ON2", "space_group": "P1", "property": "point defect", "of": {"defect": "interstitial H"}, "method": {"name": "r²SCAN supercell at one k-point, searched from several starting structures in PBEsol, corrected for its size, and set against HSE06's band edges", "program": "VASP 6.6.1, with our DFT code for the band edges and the permittivity, and pydefect 0.10.1 for the correction", "known_error": "Hydrogen's levels were 0.07 eV from measured ones on average in eight semiconductors, though in wide gaps it came out deep where a shallow state is also seen; formation energies were 0.5 eV off for Schottky and Frenkel pairs, nearly all in halides, and a like calculation of neutral oxygen vacancies was 0.8 eV off."}, "notes": ["Charges from +1 to −1 were calculated, in a supercell of 80 atoms whose images lie 10.0 Å apart. There, at one mean-value k-point, away from Γ, VASP relaxed twelve defect structures with PBEsol, and then, with r²SCAN, the best at each charge that the defect held. A relaxation stops, often at its first step in the second functional, once it is predicted to gain under 4 meV more in the first or 8 meV in the second, and that gain is counted. One that runs out of steps may have up to 50 meV left. The size correction (after Kumagai and Oba) uses a static permittivity of 23 to 25 by axis.", "Only its likeliest places were calculated, so a lower one may have been missed. Only the nearest neighbours are listed, so longer bonds may be left out. HSE06 often makes so wide a gap too narrow, by a few tenths of an eV or, in the widest, by over 2 eV, so levels may lie further from one edge or both than is given, and one just inside the true gap may be missed. The edges' error also passes into the formation energies of charged states, and of those with a shallow or localised carrier.", "The remaining notes are on the crystal's structure and ground state.", "The gap in r²SCAN is typically 20 to 30% too narrow, by our tests."], "caution": "Some of these results are doubtful; see the notes after them.", "structure": {"cell": {"a": 8.689, "b": 8.705, "c": 8.704, "alpha": 109.6, "beta": 109.45, "gamma": 109.24}, "sites": [["Hf", "1a", 0, 0, 0], ["Hf", "1a", 0.0036, 0.509, 0.5024], ["Hf", "1a", 0.0485, 0.2622, 0.7332], ["Hf", "1a", 0.2193, 0.4714, 0.1884], ["Hf", "1a", 0.2426, 0.21, 0.4716], ["Hf", "1a", 0.2614, 0.7278, 0.9696], ["Hf", "1a", 0.2842, 0.9717, 0.7633], ["Hf", "1a", 0.4716, 0.1842, 0.2251], ["Hf", "1a", 0.4976, 0.427, 0.9391], ["Hf", "1a", 0.5028, 0.9376, 0.4332], ["Hf", "1a", 0.5329, 0.755, 0.7152], ["Hf", "1a", 0.7135, 0.4679, 0.6879], ["Hf", "1a", 0.7543, 0.712, 0.4826], ["Hf", "1a", 0.7638, 0.2411, 0.983], ["Hf", "1a", 0.7929, 0.9817, 0.2628], ["Hf", "1a", 0.966, 0.6921, 0.2267], ["O", "1a", 0.2181, 0.737, 0.2147], ["O", "1a", 0.2675, 0.2728, 0.2509], ["O", "1a", 0.4764, 0.4942, 0.7071], ["O", "1a", 0.5198, 0.995, 0.7045], ["O", "1a", 0.7063, 0.6915, 0.2039], ["O", "1a", 0.7351, 0.9845, 0.0087], ["O", "1a", 0.7841, 0.9939, 0.5165], ["O", "1a", 0.9798, 0.4867, 0.7519], ["N", "1a", 0.0088, 0.2545, 0.4631], ["N", "1a", 0.023, 0.7732, 0.5079], ["N", "1a", 0.0232, 0.9498, 0.2317], ["N", "1a", 0.2067, 0.9504, 0.9643], ["N", "1a", 0.2442, 0.1803, 0.7019], ["N", "1a", 0.2885, 0.71, 0.7361], ["N", "1a", 0.2988, 0.4987, 0.9874], ["N", "1a", 0.4777, 0.6789, 0.4401], ["N", "1a", 0.4879, 0.1847, 0.4888], ["N", "1a", 0.5248, 0.9567, 0.2013], ["N", "1a", 0.5279, 0.2348, 0.0209], ["N", "1a", 0.7202, 0.4496, 0.4306], ["N", "1a", 0.7634, 0.4649, 0.9413], ["N", "1a", 0.7921, 0.7531, 0.7483], ["N", "1a", 0.9758, 0.2032, 0.9232], ["N", "1a", 0.9959, 0.4529, 0.2464]], "relaxed_in": "r²SCAN", "starting_structure": "a calculated one from the Materials Project"}, "values": {"host_band_gap_eV": 3.17, "stable_charges": [1, -1], "transition_levels": [{"charges": "+1/-1", "above_valence_band_eV": 2.11, "below_conduction_band_eV": 1.06}], "formation_energy_with_fermi_level_at_valence_band_top_eV": {"+1": -1.0, "-1": 3.21}, "formation_energy_with_fermi_level_in_mid_gap_eV": 0.58, "growth_for_these_energies": {"favours_the_defect": "most", "chemical_potentials_from_elements_at_0_K_eV": {"H": -0.71}, "in_equilibrium_with": ["H₂ gas at 1000 K and 1 bar"]}}, "ground_state": {"method": "r²SCAN", "program": "our DFT code", "energy_above_hull_meV_per_atom": 0, "magnetic_order": "none"}, "notes_on_the_results": {"notes": ["Aligned by the mean electrostatic potential, HSE06's valence-band top lies 0.46 eV below r²SCAN's, and its conduction-band bottom 0.25 eV above r²SCAN's, whose gap is 2.45 eV with the supercell's settings. These values leave out spin–orbit coupling, which hardly changes the ground state's gap. Unless it is said below, a deep level stays put while those edges move, so its depth changes by that edge's shift.", "The level (+1/−1) takes more than one electron at once (negative U), and there the charge 0 lies 1.04 eV higher by a hydrogen-like estimate.", "At a charge of +1, it has 1 N at 1.04 Å. At a charge of −1, it has 4 Hf at 2.15 to 2.31 Å, 3 O at 2.36 to 2.46 Å and 3 N at 2.36 to 2.51 Å.", "H₂ is taken as no richer than at 1000 K and 1 bar, and all else is at 0 K. Steam and hydrogen's other gaseous compounds are counted only as solids at 0 K, so in a crystal that hydrogen reduces easily the true formation energy is higher. With the Fermi level less than 1.00 eV above the valence-band top its energy is below zero, so it would form until it had pushed the Fermi level back.", "Another form of this crystal is 2 meV per atom lower, so this one may be unstable to a distortion that this supercell can't hold."]}, "run_times": {"this_property": ["Our DFT code, r²SCAN single point (40 atoms, 3×3×3 k-mesh): 23 s on 16 vCPUs (AMD EPYC).", "Our DFT code, HSE06 single point with band energies (40 atoms, 3×3×3 k-mesh, bands at 1 k-point): 13 min on 32 vCPUs (Intel Xeon).", "Our DFT code, r²SCAN single point with band energies (40 atoms, 48 k-points, bands at 4 k-points): 51 s on 16 vCPUs (AMD EPYC).", "Our DFT code, r²SCAN DFPT Γ-point phonons, permittivity and Born charges with their ground state (40 atoms, 3×3×3 k-mesh, further k-points of its own for the field's response): 11 min on 16 vCPUs (AMD EPYC).", "pydefect, finite-size charge corrections, 12 runs: 2 to 3 s each on 4 vCPUs, summing to 30 s.", "Its runs, timed or not, include those on the perfect crystal, and any on an element, but not those behind its hull of competing phases."]}}